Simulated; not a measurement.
{"step": "SiBrCH3* → SiCH3* + Br*", "face": "C54-TiSi₂(131)", "about": "Part of a network of reactions for the thermal atomic layer deposition of TiSi2 on itself. The slab was cut from the crystal at rev-vdW-DF2's lattice (a = 4.805, b = 8.267, c = 8.541 Å), and is 7.5 Å thick, with its lowest 50% of atoms held and Si and Ti outermost. In rev-vdW-DF2 its surface energy is 10% above that of the lowest face that was tried, (111), at chemical potentials midway between those of the film's equilibria with its two neighbouring solids. In rev-vdW-DF2's tests of this slab with Cl, CO and an adatom, a finer k-mesh than the energies' moved an energy of adsorption by up to 0.01 eV (0.8%), a wider cell (where the site was the same) by 0.008 eV (0.5%), and more held layers by 0.01 eV (0.7%), where the percentages are of those energies' mean size. By rev-vdW-DF2's static energies this ending would take up more Si even at the film's Si-poor limit, so a lone fragment here binds to a face that would probably be partly covered. The film is taken to be this form of the crystal, though it may grow in another, or be amorphous.", "method": "Plane-wave PAW DFT in our DFT code. rev-vdW-DF2 made the structures and vibrations, from starts that learned potentials proposed, and r²SCAN+rVV10, optB88-vdW and RPBE are single points on those structures. optB88-vdW is close kin to rev-vdW-DF2, so their agreement shows little, and RPBE has no dispersion, so it binds large fragments too weakly. A star marks what is adsorbed. Each fragment is alone in its cell on a clean face, where a film that grows is crowded and rough. Energies are electronic, with no zero-point energy unless they say so. The slab is Ti24Si48, with its lowest 36 atoms held, in a cell of 1.11 nm² by 25 Å, with a dipole correction. Its k-mesh is 2×2 shifted for structures and 3×3 shifted for energies, which are extrapolated from a Gaussian smearing of 0.2 eV. Each energy had a search for lower electronic states. rev-vdW-DF2's also tested for a magnet, and the other methods have spin only where it found one. Wavenumbers are with the slab held still, so by the reduced mass the stretch of a bond to one of its atoms is too low, by up to about half where that atom is much the lighter. Reactants and products are each at their lowest found, and apart, from runs that aren't among those timed here. Atoms count as bonded within 1.22 times the sum of their covalent radii plus 0.1 Å, and hollows of different stacking aren't told apart.", "search": "The learned potential PET-MAD began 18 scans and 40 guesses with the bonds half made, and refined the lowest, which it also tried at 24 other places. Another learned potential climbed from 32 copies of the lowest tops. DFT tried 3 of the lowest paths, and a lower one may exist. Moves between sites and conformers are taken to be faster than the step. One calculator jumped between all these structures, which is the likely cause of any warning on its trajectory's energy.", "known_errors": ["Against 15 barriers of small molecules on Ru, Rh, Ir and NiAl, derived from measurements (three are those of functionals that match molecular beams, one of them RPBE), the mean absolute error was 0.41 eV (46% of the mean size) in rev-vdW-DF2, 0.50 (55%) in r²SCAN+rVV10, 0.35 (39%) in optB88-vdW and 0.16 (18%) in RPBE. On average rev-vdW-DF2 put the 7 from the gas 0.56 eV (77%) too low, the 5 splittings on the surface 0.29 eV (31%) too low and the 3 recombinations 0.28 eV (22%) too high. In rev-vdW-DF2, 29 differences between them of over 0.2 eV (0.87 on average) were 58% off, and 86% had the right sign. So rev-vdW-DF2 missed our pass mark (0.2 eV and 25%, with differences under 50% off and 85% right in sign). RPBE met it. Trends between faces are barely tested. No measured case had a halogen, a precursor or a large ligand, or was on Mo or a silicide.", "A random 162 steps were searched again on PET-MAD alone, about three times as hard and from another seed. In rev-vdW-DF2 its top was over 0.1 eV lower (about 14% of a typical barrier) in 24, and that much higher in 11. Only 10 of the lower ones were converged saddles that lead to the products, and those were at most 0.5 eV lower.", "As a test of the program alone, VASP made r²SCAN+rVV10 single points on the same structures for 1099 steps of smaller fragments without spin. Its barriers differed from our DFT code's by a mean 0.004 eV (0.6% of their mean size), and by at most 0.03."], "outcome": "The top is a saddle that was converged on DFT's forces, with a negative curvature along its mode. DFT relaxations from its two sides gave the structures before and after it. Those could stop at 0.05 eV/Å, so either may be a shelf and no true minimum.", "top_above_the_reactants_eV": {"rev-vdW-DF2": 0.05, "r²SCAN+rVV10": 0.04, "optB88-vdW": 0.03, "RPBE": 0.05, "range": "0.02 eV, of values near zero (0.02 eV without RPBE)"}, "reaction_energy_eV": {"rev-vdW-DF2": -0.96, "r²SCAN+rVV10": -1.12, "optB88-vdW": -0.97, "RPBE": -1.06, "range": "0.16 eV, 16% of their mean size (0.16 eV without RPBE)", "signs": "agree"}, "rates": {"about": "By transition-state theory, at kT/h over the highest in free energy of the top and the two sides, with no tunnelling, diffusion or count of equivalent paths. Where two fragments meet, a constant is per site, and is to be multiplied by both coverages. The adsorbate's atoms vibrate harmonically on a rigid slab, with imaginary modes and those under 50 cm⁻¹ raised to that, which understates the entropy of what is loosely bound.", "°C": [200, 300, 400], "forward": {"rev-vdW-DF2_zero_point_change_to_the_top_eV": 0.0, "rev-vdW-DF2_prefactor_over_the_top_at_300_°C_per_s": "1.1e+12", "log10_rate_constant_per_s": {"rev-vdW-DF2": [11.6, 11.6, 11.7], "r²SCAN+rVV10": [11.7, 11.8, 11.8], "optB88-vdW": [11.8, 11.9, 11.9], "RPBE": [11.6, 11.7, 11.7], "range": [0.2, 0.3, 0.2], "range_without_RPBE": [0.2, 0.3, 0.2]}}, "backward": {"rev-vdW-DF2_zero_point_change_to_the_top_eV": -0.01, "rev-vdW-DF2_prefactor_over_the_top_at_300_°C_per_s": "7.6e+11", "log10_rate_constant_per_s": {"rev-vdW-DF2": [1.2, 3.1, 4.4], "r²SCAN+rVV10": [-0.4, 1.8, 3.3], "optB88-vdW": [1.4, 3.2, 4.5], "RPBE": [0.2, 2.3, 3.7], "range": [1.8, 1.4, 1.2], "range_without_RPBE": [1.8, 1.4, 1.2]}}}, "in_rev-vdW-DF2": {"apart": {"SiBrCH3*": "Si to 1 Si and 2 Ti; Br to 1 Ti", "Br*": "Br to 1 Ti", "SiCH3*": "Si to 3 Si and 2 Ti"}, "along_the_path": {"before": {"eV_against_the_top_on_the_structures_mesh": -0.01, "parting_Si5–Br6_Å": 2.51, "bonded": "Si to 1 Si and 1 Ti; Br to 1 Ti"}, "top": {"eV_against_the_top_on_the_structures_mesh": 0.0, "parting_Si5–Br6_Å": 2.61, "bonded": "Si to 2 Si and 1 Ti; Br to 1 Ti"}, "after": {"eV_against_the_top_on_the_structures_mesh": -0.81, "parting_Si5–Br6_Å": 3.58, "bonded": "Si to 3 Si and 2 Ti; Br to 1 Ti"}}, "at_the_top": {"bonds_to_the_slab_Å": {"Si5–Si(s)": [2.4, 2.88], "Si5–Ti(s)": [2.56], "Br6–Ti(s)": [2.57]}, "own_bonds_Å": {"C1–H2": 1.1, "C1–H3": 1.1, "C1–H4": 1.1, "C1–Si5": 1.9, "Si5–Br6": 2.61}, "bader_charge_e": -0.41, "bader_charges_e": {"C1": -0.69, "H2": 0.02, "H3": 0.02, "H4": 0.03, "Si5": 0.79, "Br6": -0.58}, "work_function_eV": {"clean": 4.38, "with_it": 4.45}, "d_band_centre_of_the_bonded_atoms_when_clean_eV": 0.95, "largest_move_of_a_slab_atom_Å": 0.12, "wavenumbers_cm-1": "40i 50 86 119 145 169 199 209 252 636 732 754 1207 1386 1395 2929 3013 3030", "structure_Å": "C1 0.00 0.00 3.29; H2 0.43 -0.52 4.15; H3 0.39 1.03 3.25; H4 -1.09 0.04 3.40; Si5 0.53 -0.85 1.67; Br6 -0.74 -3.00 2.45; Si(s) 0.89 -2.54 -0.64; Si(s) -0.30 0.61 -0.04; Ti(s) 2.41 -0.58 -0.04; Ti(s) -1.25 -3.73 0.04"}}, "run_times": ["a search for a fragment's poses with the learned potential PET-MAD (78 atoms): 607 s on 16 vCPUs (Intel Xeon).", "a search for a step's saddles with the learned potential PET-MAD (78 atoms): 685 s on 16 vCPUs (AMD EPYC).", "rev-vdW-DF2 search for a saddle and its ends in our DFT code, with the learned potential PET-MAD choosing the steps (78 atoms): 982 s on 16 vCPUs (AMD EPYC).", "rev-vdW-DF2 relaxation of a slab in our DFT code (72 atoms): 31 s on 16 vCPUs (AMD EPYC).", "rev-vdW-DF2 single point on a slab in our DFT code, with a search for lower electronic states, 3 runs (72 to 78 atoms): 14 to 344 s each on 16 vCPUs (AMD EPYC).", "r²SCAN+rVV10 single point on a slab in our DFT code, with a search for lower electronic states, 2 runs (72 to 78 atoms): 83 to 104 s each on 16 vCPUs (AMD EPYC).", "optB88-vdW single point on a slab in our DFT code, with a search for lower electronic states, 2 runs (72 to 78 atoms): 31 to 38 s each on 16 vCPUs (AMD EPYC).", "RPBE single point on a slab in our DFT code, with a search for lower electronic states, 2 runs (72 to 78 atoms): 34 to 40 s each on 16 vCPUs (AMD EPYC, Intel Xeon).", "searches for saddles and their ends with a learned potential, and not DFT (78 atoms): 29 s on one shared H100.", "rev-vdW-DF2 force constants of an adsorbate by finite differences in our DFT code (78 atoms): 569 s on 16 vCPUs (Intel Xeon)."]}